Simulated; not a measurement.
{"formula": "CeEu4S5", "space_group": "I4/mmm", "property": "magnetic ground state among collinear orders", "method": {"name": "r²SCAN", "program": "dft", "known_error": "On compounds of Ce, Yb and the actinides in our tests, it told rightly whether a magnet has a net moment or is an antiferromagnet in 29 of 41, and gave moments to 30 of 43 that have no magnetic order."}, "notes": ["The moments are spins alone, and a site's is that within a sphere whose radius is about 0.4 of its atom's shortest bond.", "A label such as Eu1 counts that element's sites, in the structure's order.", "The polarisation is averaged over about 0.1 eV.", "r²SCAN leaves the 4f electron of trivalent Ce at the Fermi level, which can make an insulator a metal. A partly filled 4f shell has several states in r²SCAN, and a calculation can end in one that is up to 0.1 eV per atom above the lowest. r²SCAN can make the volume of a compound of divalent Eu 5% too small.", "r²SCAN can give a metal moments that are too large, or that the real one lacks, and can choose the wrong order.", "The moment on Ce is the spin alone, without the orbital moment, which opposes the spin and is usually larger."], "caution": "Some of these results are doubtful; see the notes after them.", "values": {"magnetic_order": "ferrimagnetic", "kind_of_order_is_decided_in_this_method": false, "net_moment_μB_per_formula_unit": 1.18, "magnetisation_T": 0.055, "site_moments_μB": {"Ce": 1.05, "Eu1": [6.77, -6.77], "Eu2": [6.78, -6.78], "S2": [0.05, -0.05], "S3": [0.05, -0.05]}, "spin_polarisation_at_fermi_level_percent": 16, "list_of_orders": [{"order": "spins opposed in half of the Eu1–Eu2 pairs at 4.13 Å, none of the Eu1–Eu1 pairs at 4.14 Å, half of the Ce–Eu2 pairs at 4.14 Å, none of the Eu2–Eu2 pairs at 5.85 Å, half of the Eu1–Eu2 pairs at 5.85 Å, all of the Ce–Eu1 pairs at 5.85 Å and all of the Eu2–Eu2 pairs at 5.87 Å", "energy_meV_per_magnetic_atom": -25}, {"order": "the ground state's order (spins opposed in none of the Eu1–Eu2 pairs at 4.13 Å, half of the Eu1–Eu1 pairs at 4.14 Å, half of the Ce–Eu2 pairs at 4.14 Å, none of the Eu2–Eu2 pairs at 5.85 Å, all of the Eu1–Eu2 pairs at 5.85 Å, half of the Ce–Eu1 pairs at 5.85 Å and all of the Eu2–Eu2 pairs at 5.87 Å)", "energy_meV_per_magnetic_atom": -25}, {"order": "spins opposed in none of the Eu1–Eu2 pairs at 4.13 Å, half of the Eu1–Eu1 pairs at 4.14 Å, none of the Ce–Eu2 pairs at 4.14 Å, none of the Eu2–Eu2 pairs at 5.85 Å, all of the Eu1–Eu2 pairs at 5.85 Å, none of the Ce–Eu1 pairs at 5.85 Å and none of the Eu2–Eu2 pairs at 5.87 Å", "energy_meV_per_magnetic_atom": -22}, {"order": "Ce opposed to Eu (spins opposed in none of the Eu1–Eu2 pairs at 4.13 Å, none of the Eu1–Eu1 pairs at 4.14 Å, all of the Ce–Eu2 pairs at 4.14 Å, none of the Eu2–Eu2 pairs at 5.85 Å, none of the Eu1–Eu2 pairs at 5.85 Å, all of the Ce–Eu1 pairs at 5.85 Å and none of the Eu2–Eu2 pairs at 5.87 Å)", "energy_meV_per_magnetic_atom": 0}]}, "structure": {"cell": {"a": 4.134, "c": 29.274}, "sites": [["Ce", "2a", 0, 0, 0], ["Eu", "4e", 0, 0, 0.2], ["Eu", "4e", 0, 0, 0.3998], ["S", "2b", 0, 0, 0.5], ["S", "4e", 0, 0, 0.0995], ["S", "4e", 0, 0, 0.3001]], "relaxed_in": "r²SCAN", "starting_structure": "a calculated one, made by putting other elements into a structure from the Materials Project or the Crystallography Open Database and relaxing it with the learned potential PET-OMat"}, "ground_state": {"method": "r²SCAN", "program": "dft", "energy_above_hull_meV_per_atom": 4}, "notes_on_the_results": {"notes": ["By their coarse meshes of k-points, the list's energies can be several meV off.", "The magnetic order is undecided, since the lowest states are too close to rank with confidence. One of them has a net moment of 12.7 μB per formula unit, and the values are for another. Spins are opposed in half of the Eu1–Eu1 pairs at 4.14 Å and in half of the Ce–Eu2 pairs at 4.14 Å. The pairs that S bridges at over 140° are Ce–S–Ce at 5.85 Å (180°), all parallel; Eu–S–Eu at 5.85 Å (179 to 180°) and 5.87 Å (180°), 3/11 opposed; and Ce–S–Eu at 5.85 Å (180°), half opposed.", "This is the lowest state found from 23 collinear starts. The list's distances and energies, per Ce or Eu atom, are from rougher runs with fewer k-points, on the structure relaxed from parallel spins. With the full k-points, and relaxed only where that promised a gain, this state lies 23 meV per Ce or Eu atom below parallel spins. Relaxing this order promised next to no gain, so its structure is the one to which the parallel start relaxed. The order that is lowest in the list has no final run to set against this one, so the pattern of the opposed spins is in doubt. The list leaves out further states, from −18.7 up.", "r²SCAN puts europium's filled 4f states too high, which often closes a gap, and then makes its magnetic order and spin polarisation unreliable. In that functional the crystal's electrons nearly fill whole bands, so the real one may well be a semiconductor."]}}